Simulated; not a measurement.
{"formula": "BaHg6", "space_group": "Pnma", "property": "orbital make-up of the electronic states", "method": {"name": "r²SCAN, with Löwdin's projections of the states", "program": "our DFT code", "known_error": "In our tests on 61 crystals, our DFT code and VASP agreed within 0.05 eV on a centre and 1 point on a share nine times in ten, but another choice of orbitals often changes a share by 10 to 60% of itself, and typically moves a centre by 0.1 eV, or by 0.3 for an early metal's d and 0.7 for a metal's p."}, "notes": ["Our DFT code projects the states on free atoms' orbitals, made orthogonal by Löwdin's method, and our own script averages over energy, so counts and shares are approximate.", "A shell's centre is the mean energy of the middle 80% of its filled states, over all its element's atoms, and its marks are the means around their 10% and 90% points. Its count includes its share of the bonds, so a formally empty shell has one too.", "Energies are from the Fermi level, and states are counted down to −17 eV. A shell may have gaps between its marks, so its centre is a mean and needn't be a level. Weight in a distant band can pull a mark far out, and the centre too.", "Densities of states are of both spins, and are converged to about 5%, except beside narrow peaks and in dips. Those at the Fermi level are averaged over about 0.1 eV, so beside a steep edge they take in its tail.", "The empty d shell of Ba is projected on for the shares, and not for the counts.", "The d shell of Ba is wide enough to take in part of the neighbours' states, so its weight at the Fermi level can be too high.", "These states are calculated without spin–orbit coupling, which would split Ba 5p and Hg 5d."], "caution": "Some of these results are doubtful; see the notes after them.", "structure": {"cell": {"a": 13.733, "b": 5.393, "c": 10.491}, "sites": [["Ba", "4c", 0.1835, 0.25, 0.1275], ["Hg", "4c", 0.1582, 0.25, 0.488], ["Hg", "4c", 0.1863, 0.25, 0.7641], ["Hg", "4c", 0.3655, 0.25, 0.386], ["Hg", "4c", 0.3981, 0.25, 0.857], ["Hg", "4c", 0.4585, 0.25, 0.1315], ["Hg", "4c", 0.4938, 0.25, 0.6073]], "relaxed_in": "r²SCAN", "starting_structure": "a calculated one from the Materials Project"}, "values": {"filled_shells": {"Ba 5p": {"electrons_per_atom": 6.0, "centre_eV": -14.48, "lower_mark_eV": -14.5, "upper_mark_eV": -14.4}, "Hg 5d": {"electrons_per_atom": 10.0, "centre_eV": -7.46, "lower_mark_eV": -8.2, "upper_mark_eV": -6.6}}, "states_at_the_fermi_level_per_eV_per_atom": 0.45, "mean_states_per_eV_per_atom_in_ranges_from_the_fermi_level": {"−1.5 to 0 eV": 0.3, "−0.3 to 0 eV": 0.43, "0 to 0.3 eV": 0.48, "0 to 1.5 eV": 0.41}, "shares_at_the_fermi_level_percent": {"Ba 5d": 29, "Hg 5d": 1, "the rest": 70}, "states_at_the_fermi_level_per_eV_per_atom_of_its_element": {"Ba 5d": 0.92, "Hg 5d": 0.008}}, "ground_state": {"method": "r²SCAN", "program": "our DFT code", "energy_above_hull_meV_per_atom": 0, "magnetic_order": "none"}, "notes_on_the_results": {"notes": ["Within 1.5 eV of the Fermi level the density of states, per eV and atom and averaged over about 0.1 eV, is highest (0.49) at +0.20 eV. Within 1.5 eV of the Fermi level it is lowest (0.20) at −1.15 eV.", "The rest of the states lies in shells that aren't named, such as most elements' outer s, or in no orbital, as between the atoms. At the Fermi level it is so large that the named shells are a poor description. Most metals' empty p shells aren't projected on, so their neighbours' counts and shares take in part of that weight."]}, "run_times": {"this_property": ["Our DFT code, r²SCAN single point with density of states, 2 runs (28 atoms, 84 k-points, 420-point k-mesh for the density of states): 4.9 to 5.8 min each on 16 vCPUs (Intel Xeon).", "Of these, the runs added for the analysis of the shells (methods run: r²SCAN) used 79 vCPU-minutes.", "Of these, the runs added for the analysis of the Fermi level (methods run: r²SCAN) used 92 vCPU-minutes.", "A calculation may also rest on runs that weren't added for it."]}}